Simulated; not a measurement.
{"material": "amorphous SiO₂/largely crystalline HfO₂ with an oxide layer of 75% Mg and 25% Ge", "family": "dipole layers between amorphous silica and largely crystalline hafnia", "design": {"dopant": "Ge", "codopant": "Mg", "share": 75}, "added_cations_1e14_per_cm2": {"Ge": 1.81, "Mg": 5.44}, "method": "Learned potentials made this structure. NEP89 quenched the two films, and PET-MAD relaxed them, and then, with every mass set to 25 u, melted the middle of the stack at 5000 K, held it at 3200 K for 4.5 ps, cooled it to 1400 K in 9 ps and then to 100 K, and relaxed it. r²SCAN at 500 eV (PAW, Γ point, dipole correction) then relaxed it for up to 12 steps, towards 0.12 eV/Å. Atoms tagged 0 stayed where the potentials put them, and those tagged 2 moved as one body. The undoped stacks' and crystalline oxides' values were calculated beforehand in the DFT code, with the same PAW files. A threshold shift is the vacuum step of a blank, which is the same stack with a layer of HfO₂, less this stack's.", "check_against_measurements": "This method missed its check: for six elements, differences between mean shifts were 0.32 V off, where 0.25 was allowed and predicting no change gives 0.44. That supports a large change's direction, and not its size. The other quantities are unchecked. No measured shift was compared for Ge.", "limits": "There is no silicon channel, gate metal or fixed charge, and the layer was put at the interface by hand. The potentials have no explicit long-range electrostatics. PET-MAD's energies favour large dipoles more than r²SCAN's do, so it probably exaggerates differences between layers. The slab's free faces can set its gap. The melt's height is fixed by an assumed volume for each oxide, which the added thickness mostly repeats.", "note": "This is one small glass. Its step scatters from glass to glass by 0.6 to 1.2 V, depending on the layer, so only the mean of many is a prediction. A state's shares are as the DFT code divides it among the atoms, and another division would give other shares.", "zero_of_the_shifts": "The blank only adds HfO₂ to HfO₂, which should shift nothing, yet its vacuum step lies 0.26 ± 0.05 V from that of the stack with no layer, for an unknown cause. So the zero of these shifts is unsure by about that much, and those from the blank were mostly more negative than the measured ones.", "threshold_shift_of_all_cells_V": {"mean": -0.305, "standard_error": 0.086, "cells": 127, "mean_from_the_stack_with_no_layer": -0.042}, "r2SCAN": {"vacuum_step_hafnia_less_silica_eV": 0.186, "slab_gap_eV": 3.343, "highest_filled_state_shares": {"O": 0.95, "Si": 0.0, "Hf": 0.05, "Mg": 0.0, "Ge": 0.0}, "lowest_empty_state_shares": {"O": 0.66, "Si": 0.19, "Hf": 0.04, "Mg": 0.07, "Ge": 0.05}, "threshold_shift_V": -1.477, "largest_force_left_eV_per_angstrom": 0.085, "dopants": {"Ge": {"effective_coordination_number": 3.89, "oxygen_bond_angstrom": 1.764, "share_of_its_oxygens_on_Si": 0.25, "share_of_its_oxygens_on_Hf": 0.75}, "Mg": {"effective_coordination_number": 3.6, "oxygen_bond_angstrom": 1.987, "share_of_its_oxygens_on_Si": 0.47, "share_of_its_oxygens_on_Hf": 0.58}}, "Si_O_Si_bridges": 44, "oxygens_on_one_Si": 8, "O_O_bonds": 0}, "structure_from_the_learned_potentials": {"cell_angstrom": [10.5, 10.5, 28.0], "elements": "O Si O Si O O O Si Si Si Si O O O O O O O Si O O O O O O O O Si Si O O O Si Si Si Si O O O O O Si O Si Si O O Si O O O Si Si Si O O Si O O O O O O O O O O Si Si O O Si O O O Hf Hf O O O O Hf Hf O O Hf O O O Hf Hf O Hf O O O O O O Hf Hf Hf O Hf Hf O O O O O O O O O Hf Hf Hf O O O O Hf Hf O O O Hf O O Hf O Hf Hf O Hf O O O O Hf O O O O Mg O Mg O Mg Mg Mg O O O O O Ge O O Mg O Ge", "tags": "000111001000100001110011001000101100001100001110000111111100111110111110122111221122221221111121112222111211111111122221222222111121212122122222111111111111111111", "positions_angstrom": [[5.39, 8.342, 5.67], [2.246, 3.444, 5.754], [2.34, 6.485, 7.738], [0.474, 8.539, 11.062], [9.175, 5.148, 10.539], [10.415, 7.12, 11.748], [1.194, 2.421, 5.036], [0.856, 8.887, 6.253], [8.911, 4.076, 9.33], [4.861, 2.137, 6.369], [2.404, 6.354, 6.109], [0.125, 1.775, 7.362], [9.886, 9.213, 10.086], [1.341, 10.381, 5.815], [5.27, 7.155, 7.986], [6.27, 3.005, 6.381], [5.158, 4.375, 8.229], [3.212, 3.982, 9.564], [1.741, 2.215, 11.364], [5.558, 10.272, 11.975], [3.773, 2.955, 5.462], [7.704, 4.504, 8.264], [7.982, 10.178, 13.014], [4.103, 5.779, 11.324], [3.962, 6.274, 5.74], [1.108, 8.76, 7.85], [1.866, 8.186, 10.216], [6.443, 4.4, 7.233], [5.823, 9.786, 6.284], [7.312, 9.922, 5.695], [7.701, 0.072, 10.353], [1.628, 7.661, 5.514], [3.776, 8.361, 14.03], [6.838, 3.031, 10.963], [0.986, 2.712, 8.342], [5.941, 8.342, 8.841], [6.418, 5.698, 6.241], [5.719, 9.681, 7.913], [2.429, 0.882, 12.102], [0.769, 9.408, 12.368], [4.353, 1.982, 7.92], [0.433, 1.247, 5.858], [5.031, 0.62, 5.81], [8.786, 10.09, 6.248], [1.65, 10.434, 13.224], [5.242, 8.049, 10.284], [3.737, 8.036, 12.456], [1.553, 7.498, 8.752], [9.752, 8.802, 5.985], [9.444, 0.815, 5.396], [1.853, 4.984, 5.419], [2.999, 4.678, 11.002], [0.087, 5.901, 10.623], [4.886, 7.214, 11.638], [0.364, 2.591, 12.124], [2.948, 3.254, 11.864], [7.058, 0.28, 11.845], [5.387, 2.558, 10.24], [0.121, 3.906, 8.989], [8.699, 10.322, 7.863], [7.562, 8.287, 9.074], [6.655, 4.459, 11.54], [6.912, 1.904, 12.13], [0.254, 6.614, 9.181], [1.531, 1.961, 9.757], [2.088, 3.343, 7.353], [1.468, 5.204, 11.101], [8.489, 9.614, 9.323], [4.498, 3.169, 9.013], [8.179, 2.804, 10.02], [6.126, 7.572, 19.377], [5.295, 6.881, 6.384], [7.903, 2.656, 17.127], [7.74, 0.593, 22.959], [7.412, 9.343, 21.146], [2.611, 2.103, 18.978], [7.229, 0.758, 17.541], [8.649, 8.024, 18.338], [10.181, 0.598, 22.908], [4.884, 9.349, 20.95], [0.245, 9.283, 17.012], [1.691, 4.017, 16.647], [1.05, 4.093, 21.435], [2.49, 4.092, 22.961], [4.931, 7.598, 22.908], [8.886, 5.843, 22.535], [3.57, 3.895, 19.053], [7.74, 4.093, 22.964], [2.163, 2.343, 21.147], [9.454, 3.004, 18.715], [4.048, 5.799, 18.98], [8.857, 5.076, 14.012], [8.411, 4.142, 15.752], [6.368, 0.318, 19.3], [2.49, 0.592, 22.961], [0.363, 7.06, 15.831], [10.135, 3.912, 16.886], [1.041, 0.605, 19.366], [7.412, 2.344, 21.148], [3.635, 5.842, 22.536], [3.636, 9.341, 22.535], [6.3, 4.094, 21.436], [8.582, 7.936, 14.431], [7.469, 6.287, 18.487], [10.156, 9.675, 18.88], [2.162, 9.343, 21.146], [0.898, 3.59, 19.094], [0.919, 7.97, 19.134], [5.139, 9.137, 14.537], [8.176, 4.489, 19.107], [9.114, 2.392, 14.558], [3.748, 0.536, 18.921], [3.085, 9.414, 16.838], [8.279, 10.096, 16.186], [4.766, 9.381, 18.842], [1.049, 0.593, 21.435], [8.886, 2.344, 22.536], [10.181, 4.098, 22.905], [10.135, 2.35, 20.951], [8.996, 0.921, 18.661], [7.741, 7.593, 22.96], [1.05, 7.593, 21.433], [8.886, 9.343, 22.535], [2.49, 7.592, 22.959], [10.134, 9.352, 20.949], [10.134, 5.852, 20.95], [1.826, 7.876, 17.329], [5.74, 9.728, 17.073], [8.131, 6.072, 16.597], [9.152, 8.085, 16.337], [2.162, 5.842, 21.146], [4.366, 0.021, 15.868], [6.3, 7.593, 21.435], [2.223, 2.201, 17.038], [6.299, 0.592, 21.434], [2.572, 5.82, 17.33], [7.413, 5.842, 21.149], [10.181, 7.598, 22.906], [5.458, 1.707, 16.582], [3.635, 2.342, 22.537], [4.885, 2.349, 20.952], [4.93, 4.097, 22.908], [4.931, 0.595, 22.907], [4.884, 5.852, 20.951], [9.992, 6.644, 14.002], [1.222, 3.748, 14.656], [4.3, 5.858, 16.079], [2.734, 9.695, 14.16], [7.078, 5.277, 13.166], [4.557, 1.382, 12.366], [6.915, 8.611, 13.662], [5.545, 5.693, 17.683], [0.612, 0.801, 14.128], [3.499, 7.736, 18.748], [3.437, 7.159, 14.992], [6.417, 4.0, 14.868], [0.2, 2.604, 13.908], [6.141, 7.022, 12.663], [4.441, 1.641, 14.301], [8.971, 0.385, 14.548], [3.775, 4.051, 15.726], [5.064, 2.949, 15.356]]}, "structure_after_r2SCAN": {"cell_angstrom": [10.5, 10.5, 28.0], "elements": "O Si O Si O O O Si Si Si Si O O O O O O O Si O O O O O O O O Si Si O O O Si Si Si Si O O O O O Si O Si Si O O Si O O O Si Si Si O O Si O O O O O O O O O O Si Si O O Si O O O Hf Hf O O O O Hf Hf O O Hf O O O Hf Hf O Hf O O O O O O Hf Hf Hf O Hf Hf O O O O O O O O O Hf Hf Hf O O O O Hf Hf O O O Hf O O Hf O Hf Hf O Hf O O O O Hf O O O O Mg O Mg O Mg Mg Mg O O O O O Ge O O Mg O Ge", "tags": "000111001000100001110011001000101100001100001110000111111100111110111110122111221122221221111121112222111211111111122221222222111121212122122222111111111111111111", "positions_angstrom": [[5.39, 8.342, 5.67], [2.246, 3.444, 5.754], [2.34, 6.485, 7.738], [0.456, 8.546, 11.048], [9.156, 5.162, 10.509], [10.394, 7.124, 11.706], [1.194, 2.421, 5.036], [0.856, 8.887, 6.253], [8.909, 4.069, 9.327], [4.861, 2.137, 6.369], [2.404, 6.354, 6.109], [0.125, 1.775, 7.362], [9.877, 9.21, 10.057], [1.341, 10.381, 5.815], [5.27, 7.155, 7.986], [6.27, 3.005, 6.381], [5.158, 4.375, 8.229], [3.196, 4.014, 9.535], [1.691, 2.247, 11.319], [5.479, 10.354, 11.799], [3.773, 2.955, 5.462], [7.704, 4.504, 8.264], [7.885, 10.187, 12.955], [4.053, 5.809, 11.308], [3.962, 6.274, 5.74], [1.108, 8.76, 7.85], [1.85, 8.185, 10.209], [6.443, 4.4, 7.233], [5.823, 9.786, 6.284], [7.312, 9.922, 5.695], [7.692, 0.101, 10.311], [1.628, 7.661, 5.514], [3.719, 8.46, 13.934], [6.823, 3.045, 10.93], [0.986, 2.712, 8.342], [5.941, 8.342, 8.841], [6.418, 5.698, 6.241], [5.719, 9.681, 7.913], [2.344, 0.897, 12.015], [0.704, 9.42, 12.353], [4.353, 1.982, 7.92], [0.433, 1.247, 5.858], [5.031, 0.62, 5.81], [8.786, 10.09, 6.248], [1.566, 10.498, 13.165], [5.212, 8.057, 10.254], [3.664, 8.119, 12.358], [1.553, 7.498, 8.752], [9.752, 8.802, 5.985], [9.444, 0.815, 5.396], [1.853, 4.984, 5.419], [2.969, 4.695, 10.981], [0.065, 5.91, 10.589], [4.819, 7.254, 11.613], [0.298, 2.651, 12.014], [2.915, 3.264, 11.82], [6.995, 0.315, 11.782], [5.355, 2.557, 10.234], [0.121, 3.906, 8.989], [8.699, 10.322, 7.863], [7.558, 8.285, 9.068], [6.629, 4.502, 11.422], [6.911, 1.938, 12.099], [0.244, 6.611, 9.143], [1.548, 1.959, 9.713], [2.088, 3.343, 7.353], [1.439, 5.211, 11.066], [8.479, 9.619, 9.322], [4.478, 3.178, 9.012], [8.171, 2.797, 9.996], [6.03, 7.678, 19.142], [5.295, 6.881, 6.384], [7.78, 2.713, 16.96], [7.619, 0.686, 22.726], [7.291, 9.436, 20.912], [2.534, 2.148, 18.758], [7.112, 0.811, 17.349], [8.566, 8.071, 18.161], [10.06, 0.691, 22.675], [4.763, 9.443, 20.716], [0.166, 9.327, 16.794], [1.588, 4.09, 16.539], [0.929, 4.186, 21.201], [2.368, 4.185, 22.728], [4.81, 7.691, 22.674], [8.765, 5.937, 22.301], [3.448, 3.959, 18.782], [7.619, 4.186, 22.73], [2.042, 2.436, 20.913], [9.351, 3.045, 18.518], [3.933, 5.86, 18.77], [8.81, 5.053, 13.862], [8.294, 4.193, 15.622], [6.253, 0.401, 19.086], [2.369, 0.686, 22.727], [0.291, 7.036, 15.712], [10.024, 3.93, 16.69], [0.943, 0.692, 19.129], [7.291, 2.438, 20.914], [3.514, 5.936, 22.302], [3.515, 9.435, 22.301], [6.179, 4.188, 21.202], [8.552, 7.903, 14.264], [7.378, 6.362, 18.321], [10.065, 9.756, 18.655], [2.041, 9.436, 20.913], [0.811, 3.663, 18.819], [0.802, 8.036, 18.94], [5.063, 9.251, 14.407], [8.099, 4.547, 18.897], [8.997, 2.418, 14.424], [3.668, 0.594, 18.6], [3.0, 9.438, 16.671], [8.176, 10.096, 16.022], [4.669, 9.416, 18.626], [0.928, 0.687, 21.202], [8.765, 2.437, 22.303], [10.06, 4.192, 22.672], [10.014, 2.444, 20.717], [8.886, 0.965, 18.448], [7.62, 7.686, 22.727], [0.929, 7.687, 21.199], [8.764, 9.436, 22.302], [2.369, 7.685, 22.725], [10.013, 9.446, 20.716], [10.013, 5.945, 20.716], [1.738, 7.919, 17.162], [5.637, 9.812, 16.869], [8.022, 6.122, 16.424], [9.084, 8.094, 16.169], [2.041, 5.935, 20.913], [4.22, 0.15, 15.762], [6.179, 7.687, 21.201], [2.151, 2.251, 16.809], [6.178, 0.686, 21.201], [2.49, 5.898, 17.147], [7.292, 5.936, 20.915], [10.06, 7.692, 22.672], [5.365, 1.816, 16.418], [3.514, 2.436, 22.303], [4.764, 2.442, 20.719], [4.809, 4.191, 22.674], [4.81, 0.688, 22.673], [4.763, 5.945, 20.718], [9.968, 6.592, 13.907], [1.109, 3.862, 14.51], [4.233, 5.911, 15.892], [2.665, 9.776, 14.08], [7.021, 5.316, 13.068], [4.471, 1.424, 12.235], [6.86, 8.642, 13.654], [5.455, 5.762, 17.499], [0.537, 0.896, 14.026], [3.377, 7.795, 18.598], [3.362, 7.234, 14.854], [6.302, 4.085, 14.682], [0.078, 2.706, 13.802], [6.055, 7.057, 12.642], [4.333, 1.721, 14.137], [8.917, 0.427, 14.442], [3.664, 4.132, 15.533], [4.952, 3.033, 15.183]]}, "run_times": ["melt and quench of 2 cells with the learned potential PET-MAD, 64 runs (162 atoms): 1,965 to 5,062 s each on 4 vCPUs (AMD EPYC, Intel Xeon).", "r²SCAN relaxation, 128 runs (162 atoms): 95 to 1,274 s each on 16 vCPUs (AMD EPYC, Intel Xeon).", "HSE06 single point, 3 runs (162 atoms): 422 to 584 s each on 16 vCPUs (AMD EPYC)."]}